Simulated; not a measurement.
{"formula": "CsCu5S3", "space_group": "Pmma", "property": "spin–orbit splittings at the band edges", "method": {"name": "r²SCAN with spin–orbit coupling", "program": "dft", "known_error": "In our tests on 11 semiconductors with no atom heavier than tellurium, r²SCAN's split-off energies were typically 5% under the measured ones (in Carrier and Wei, arXiv:cond-mat/0403409), while its gaps are usually too narrow, and its spin splittings have had only one test against measurement (Sakano et al., arXiv:1205.3005)."}, "notes": ["The bands, and so the gap, were made self-consistent with spin–orbit coupling, with no atom moved.", "The crystal has an inversion, which with time reversal keeps every level twofold, so no band's spins are split.", "Coordinates of k are in the reciprocal axes of the conventional cell.", "The remaining notes are on the crystal's structure and ground state.", "r²SCAN puts Cu's and Ag's filled d levels too high, so such a compound's gap is typically 0.6 to 1.1 eV too narrow, and can close."], "values": {"r²SCAN_gap_without_the_coupling_eV": 0.57, "r²SCAN_gap_with_the_coupling_eV": 0.57, "valence_top_at": "zone-boundary point k = (0, 0, 0.5)", "conduction_bottom_at": "Γ", "valence_spin_splitting_meV": 0, "valence_spin_splitting_coefficient_α_eV_Å": 0, "conduction_spin_splitting_meV": 0, "conduction_spin_splitting_coefficient_α_eV_Å": 0}, "measured": ["Measured: band gap 1.41 eV (UV-vis diffuse reflectance)."], "structure": {"cell": {"a": 9.584, "b": 3.884, "c": 9.055}, "sites": [["Cs", "2e", 0.25, 0, 0.0566], ["Cu", "2f", 0.25, 0.5, 0.7124], ["Cu", "4i", 0.0807, 0, 0.6344], ["Cu", "4j", 0.1126, 0.5, 0.4241], ["S", "2e", 0.25, 0, 0.4535], ["S", "4j", 0.0294, 0.5, 0.7752]], "relaxed_in": "r²SCAN", "starting_structure": "a measured one from the Crystallography Open Database"}, "ground_state": {"method": "r²SCAN", "program": "dft", "energy_above_hull_meV_per_atom": 11, "magnetic_order": "none"}, "notes_on_the_results": {"notes": ["Without the coupling, neither edge is a threefold level that lies clear of the other bands, so no split-off energy is given.", "The remaining notes are on the crystal's structure and ground state.", "An estimate puts this formula's other structure higher. It rests on a stored DFT result in the DFT code's r²SCAN+rVV10, shifted by a fit to the scale of the DFT code's r²SCAN. Only the shift depends on a structure that a learned potential relaxed."]}, "run_times": {"this_property": ["r²SCAN+SOC single point with band energies (18 atoms, 40 k-points, with a search for the band edges over many further k-points): 35 s on 16 vCPUs (AMD EPYC)."]}}